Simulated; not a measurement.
{"formula": "CaIr2", "space_group": "P6_3/mmc", "property": "Mössbauer parameters", "of": {"nucleus": "193Ir"}, "method": {"name": "r²SCAN", "program": "dft", "known_error": "These runs use's own PAW data, which differ from the ground state's."}, "notes": ["Spin–orbit coupling is left out, which can move the gradients at and beside Ir. In our tests it moved some heavy elements' by next to nothing, and Bi's in Bi₂Se₃ by over half."], "caution": "Some of these results are doubtful; see the notes after them.", "values": {"sites": {"Ir1": {"isomer_shift_mm_per_s": 0.98, "quadrupole_splitting_mm_per_s": -2.54, "Vzz_1e21_V_per_m2": -16.4, "asymmetry": 0, "Vzz_axis": "along c"}, "Ir2": {"isomer_shift_mm_per_s": 1.35, "quadrupole_splitting_mm_per_s": -2.1, "Vzz_1e21_V_per_m2": -13.4, "asymmetry": 0.31, "Vzz_axis": "at right angles to c"}}, "mean_isomer_shift_mm_per_s": 1.26}, "structure": {"cell": {"a": 5.304, "c": 8.713}, "sites": [["Ca", "4f", "1/3", "2/3", 0.0687], ["Ir", "2a", 0, 0, 0], ["Ir", "6h", 0.8298, 0.6596, 0.25]], "relaxed_in": "r²SCAN", "starting_structure": "a calculated one from the Open Quantum Materials Database"}, "ground_state": {"method": "r²SCAN", "program": "dft", "energy_above_hull_meV_per_atom": 0, "magnetic_order": "none"}, "notes_on_the_results": {"notes": ["The parameters are for atoms at rest. Velocities are for the γ ray of 73 keV. The splitting has the sign of eQVzz, for the ground level's tabulated quadrupole moment Q of +751 mb (Stone, IAEA, INDC(NDS)-0833, 2021). A site's number counts its element's sites in the structure's order.", "At Ir1, a coarser mesh of k-points changes the quadrupole splitting by 0.16 mm/s.", "At Ir2, a coarser mesh of k-points changes the quadrupole splitting by 0.30 mm/s.", "By Löwdin's projections in the DFT code, Ir1's d orbitals hold 7.95 electrons, and dxy + dx²−y² − (dxz + dyz)/2 − dz² is +0.31, with z along the axis of Vzz; Ir2's d orbitals hold 7.99 electrons, and dxy + dx²−y² − (dxz + dyz)/2 − dz² is +0.30, with z along the axis of Vzz. These counts move charge from anions to cations, so they compare only between sites with like neighbours, and to about 0.03 electron. A positive imbalance makes Vzz more positive, but uneven p orbitals, which aren't counted, often outweigh it.", "The isomer shift is against Ir metal, from the density at the nucleus by a straight line that is fitted to the measured shifts of 7 sites. So few sites make the known error itself unsure, and five of them are complex ions, which we calculated in salts of our own choice.", "The remaining notes are on the crystal's structure and ground state.", "Learned potentials relaxed some other structures of this formula and put them higher, and DFT didn't calculate them, so one may still be lower."]}, "run_times": {"this_property": ["r²SCAN single point with electric field gradients (12 atoms, 1,152 k-points): 80 s on 4 vCPUs (Intel Xeon).", "r²SCAN single point with electric field gradients on a coarser k-mesh as a check (12 atoms, 600 k-points): 33 s on 4 vCPUs (Intel Xeon).", "r²SCAN single point (12 atoms, 600 k-points): 67 s on 4 vCPUs (Intel Xeon).", "Together these used 12 vCPU-minutes."]}}